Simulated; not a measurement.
{"formula": "NH4HF2", "space_group": "Pmna", "property": "Bader charges", "method": {"name": "r²SCAN+rVV10, with Bader's analysis of the density", "program": "our DFT code", "known_error": "In our tests on over 100 crystals, our DFT code's and VASP's mean charges of an element differed by 0.01 e in the median, and by about 0.3 e at most, in perchlorates, where our DFT code's match a calculation with all the electrons."}, "notes": ["Sites are numbered by element in the order of the structure's list, and are given only where an element's atoms differ by 0.05 e or more.", "A Bader charge is not an oxidation state: in a salt it's usually smaller, and in an alloy it also counts how the atoms share the space.", "Our own script averages the atoms' charges, and gives any maximum of the density on a bond between two like atoms of a non-metal or metalloid to those atoms.", "The remaining notes are on the crystal's structure and ground state.", "In a crystal of molecules, the gap in r²SCAN+rVV10 was typically 35 to 45% narrower than by G₀W₀ in our tests."], "values": {"mean_charges_e": {"N": -1.2, "H": 0.56, "F": -0.8}, "charges_of_unlike_sites_e": {"H1": 0.73, "H2": 0.73, "H3": 0.51, "H4": 0.51}, "mean_basin_volumes_Å3": {"N": 14.9, "H": 2.1, "F": 16.6}}, "structure": {"cell": {"a": 8.258, "b": 3.514, "c": 8.11}, "sites": [["N", "4g", 0.25, 0.4699, 0.25], ["H", "2a", 0, 0, 0], ["H", "2b", 0.5, 0, 0], ["H", "8i", 0.1578, 0.3608, 0.7059], ["H", "8i", 0.2067, 0.3005, 0.1562], ["F", "4e", 0.1376, 0, 0], ["F", "4h", 0, 0.0659, 0.6373]], "relaxed_in": "r²SCAN+rVV10", "starting_structure": "a measured one from the Crystallography Open Database"}, "ground_state": {"method": "r²SCAN+rVV10", "program": "our DFT code", "energy_above_hull_meV_per_atom": 0, "magnetic_order": "none"}, "notes_on_the_results": {"notes": ["The remaining notes are on the crystal's structure and ground state.", "Its volume ends 7% smaller than in the measured structure from which it began. The calculation leaves out thermal and zero-point expansion."]}, "run_times": {"this_property": ["Our DFT code, r²SCAN+rVV10 single point with Bader charges (32 atoms, 192 k-points): 7 s on 16 vCPUs (Intel Xeon)."]}}